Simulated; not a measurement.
{"what": "the O 1s and C 1s XPS lines at a defect", "defect": "one of the stack's own C–C bonds", "passivant": "H", "place": "1.1 Å into the 4H-SiC from interface 1, the Si face, (0001), of 4H-SiC under SiO₂", "stack": "SiO₂ on the polar faces of 4H-SiC (model 4)", "series": ["XPS lines: the passivants of one bond (at C155–C169, one of the stack's own C–C bonds) in a stack of SiO₂ on the polar faces of 4H-SiC (model 4), by the passivant"], "model": "The clean cell has 280 atoms and is 11.1 × 11.1 Å in the plane. It repeats 15 Å of 4H-SiC and 11 Å of amorphous SiO₂, with no vacuum. In the plane the 4H-SiC has r²SCAN's lattice constant (a = 3.078 Å). The film is one small, fully bonded network of about 2.3 g/cm³, which stands in for the glass. Interface 1 has 11 Si–O bonds to the film, with one C adatom on a hollow between three Si (the H3 site) and one C atom on a Si site of the top plane. Interface 2 has six C–Si and three C–O bonds to the film. The cell is one of 48 networks that were annealed by switching bonds under a model of springs, with eight H atoms on chosen sorts of site. The learned potential PET-MAD relaxed the lowest, and r²SCAN chose among eight for a low energy, a clean gap, a small field in the channel and a usual density. The cell was aged until 47 anneals and pushes with PET-MAD proposed nothing that r²SCAN put 0.01 eV lower. r²SCAN then relaxed its atoms and its period. A real interface has many local structures, and this is only one.", "method": "XPS binding energies by ΔSCF in VASP 6.6.1, with plane waves to 420 eV and PAW potentials, in the screened hybrid HSE06, the meta-GGA r²SCAN and the GGA PBEsol, each self-consistent. A binding energy is the total energy with one core electron taken from one atom, less the ground state's, with the atoms held. The valence electrons relax about the hole. The hole is spherical and has no spin, and the other core electrons are frozen, so there are no multiplets, spin–orbit splittings, satellites or widths. The structures were relaxed beforehand in our DFT code's HSE06. The runs have the one k-point (¼, ¼, ¼). The electron leaves the cell, and the hole's periodic images are removed by this study's own solution of Komsa and Pasquarello's model, with the layers' calculated optical permittivities. That leaves a lone hole at its nearest interface, with the thick layer on each side going on for ever, and with any layer of under 8.5 Å between them as it is. No layer has free carriers. The defect has the lowest form that a search found near its site, from starts that were built by rule or proposed by learned potentials. It's named as it was built, and its bonds show what it became. Only a few of the added and near atoms have a hole. Most near ones were picked for a bond to an added atom or for the largest change of their potential in our DFT code, so they aren't typical. Each charge has the spin that a search for lower electronic states found in our DFT code, and keeps it with the hole. Of the charges that stayed at the defect, those given are up to three that HSE06 has lowest as the Fermi level crosses the gap of 4H-SiC, with the one at its top, and the neutral one of a bare O vacancy. None under −4 was tried, and those over +4 only for some impurities and added protons. The defect's own images are removed by that model too, with static permittivities, and its cell is lined up with the clean stack at the far atoms. The PAW files are C, H, O and Si_GW. VASP's warning from BRMIX comes once, as a charged cell's run starts from neutral atoms' densities, and is harmless there. Where mixing didn't settle, a run went on by direct minimisation, and any error from FEXCP is that first try's.", "known_errors": "Against measurements, this study's HSE06 values (r²SCAN's at metals) were off on average by 0.32 eV (28.4%) in 55 shifts of atoms at interfaces or defects (with the right sign in 50 of the 51 of 0.3 eV or more), 0.33 eV (12.1%) in 16 shifts between layers (with the right sign in 16 of the 16 of 0.3 eV or more) and 0.42 eV (42% of a typical shift of 1 eV) in 38 lines counted from another element's or from a metal's Fermi level. Our marks are 25% with nine right signs in ten for each of the first two groups, and 0.5 eV for the third. By those, the first misses. Without GeO₂'s values, whose miss led us to change Ge's PAW file, the first group was 0.29 eV (26.6%) off, and the first misses. 49 more measured values have no calculated one. A measured peak's assignment to a bonding is itself often inferred, and some were measured on another shell, as Ga's and Ge's 3d. Of the shifts in the first two groups, O's 12 were 0.50 eV (32.1%) off. As a test of the frozen core, HSE06's shifts between gas molecules were set against all-electron ΔSCF in PySCF: O 1s was, on average over 15 shifts, 0.02 eV (1%) off; C 1s was, on average over 6 shifts, 0.09 eV (2%) off, mostly too large. In r²SCAN, a cell of twice the area moved six shifts in three clean stacks by up to 0.04 eV (4% of a shift of 1 eV), and a 4 × 4 mesh of k-points by up to 0.01. A shift between two layers includes this model's interface dipole. Its error can only be judged from the band offsets, which have the functional's own error too. In our DFT code's HSE06 its barrier for holes from 4H-SiC into amorphous SiO₂, at its (0001) face, is 0.30 eV (11%) under the median of 4 laboratories' measurements, which span 1.1 eV. Over this study's defects the size checks average 0.02, 0.03 and 0.07 eV at charges 0, ±1 and ±2 (about 9, 3 and 6% of the initial-state changes), though far-reaching forms have none. At ±3 and ±4, where few have one, the correction for the defect's images averages 0.4 eV (25%). No higher charge has one, so those are the least sure. ", "notes": ["With the defect in charge +1, the passivant has left the defect's own atoms, and bonds to O233.", "With the defect in charge 0, the passivant has left the defect's own atoms, and bonds to C153; the named bond is still whole, and another has broken.", "With the defect in charge −1, the named bond is still whole, and another has broken.", "An unpaired electron splits the lines of the atoms that it lies on, and the values are of the mean.", "No value is given where it wasn't run, as r²SCAN's hole had drawn electrons into an empty level. That is so in HSE06 for C169 in charge 0.", "No value is given where the hole pulls an empty level under the filled ones, and draws electrons into it, which sudden photoemission need not do. That is so in r²SCAN and PBEsol for C169 in charge 0."], "conventions": "A shift is positive where the binding energy is higher, and counts from a layer's mean line in the clean stack: O 1s from that of the amorphous SiO₂ and C 1s from that of the 4H-SiC. A mean line is that of the layer's regular inner atoms, with their mean initial state and the mean screening of up to three of them. A shift's initial-state part is that of the core's Kohn–Sham level in the ground state, and its final-state part is the rest, which comes from how the hole is screened. Each binding energy is calculated as a difference from the same line in a gas, and put on an absolute scale by the measured O 1s at 539.9 eV in H₂O (as given in Huang, J. Chem. Theory Comput., 20, 7990, 2024) and C 1s at 290.91 eV in CH₄ (as given in Huang, J. Chem. Theory Comput., 20, 7990, 2024). A shift uses no measured value. The valence edge of 4H-SiC is its bulk's, at the layer's middle in the clean stack, in each functional's own bands, and a crystal's includes spin–orbit coupling. Its distance from this cell's last filled level is our DFT code's, with r²SCAN's for PBEsol. A measurement from the Fermi level is higher by that level's height over the edge. An IAO charge is an atom's charge in our DFT code's intrinsic atomic orbitals, in HSE06, without the hole. Atoms keep their numbers in the clean stack. A depth counts from the plane that divides two layers, which an interface's own atoms can lie on either side of. Interface 1 is the Si face, (0001), of 4H-SiC under SiO₂. Interface 2 is the C face, (000-1), of 4H-SiC under SiO₂. Added atoms follow the last. A change is an atom's binding energy with the defect, less its own in the clean stack. Places in Å count from the defect's centre, with z across the layers.", "mean_lines_of_the_clean_stack": [{"line": "C 1s", "layer": "4H-SiC", "inner_atoms": 60, "of_which_a_hole_counts_in_the_mean": 1, "shift_eV": "the zero", "C 1s binding energy from the valence edge of 4H-SiC, eV": {"HSE06": 281.5, "r²SCAN": 281.8, "PBEsol": 282.25}, "standard_deviation_of_their_initial_state_shifts_in_PBEsol_eV": 0.08, "slope_of_the_layer's_initial_state_shifts_along_z_in_PBEsol_eV_per_nm": -0.07, "part of the line that is screening by the other layers, in the continuum model, eV": 0.04}, {"line": "O 1s", "layer": "amorphous SiO₂", "inner_atoms": 28, "of_which_a_hole_counts_in_the_mean": 3, "shift_eV": "the zero", "O 1s binding energy from the valence edge of 4H-SiC, eV": {"HSE06": 530.92, "r²SCAN": 531.39, "PBEsol": 531.63}, "standard_deviation_of_their_initial_state_shifts_in_PBEsol_eV": 0.15, "slope_of_the_layer's_initial_state_shifts_along_z_in_PBEsol_eV_per_nm": 0.05, "part of the line that is screening by the other layers, in the continuum model, eV": -0.19}], "the_same_atoms_in_the_clean_stack": [{"atom": "O233", "place": "0.9 Å into the amorphous SiO₂ from interface 1", "bonds_angstrom": {"Si208": 1.632, "Si173": 1.64}, "bond_angles_degrees": [131], "iao_charge": -0.91, "O 1s shift, eV": {"HSE06": -0.88, "r²SCAN": -0.85, "PBEsol": -0.88}, "parts_of_PBEsol's_shift_eV": {"initial_state": -0.24, "final_state": -0.64}}, {"atom": "C153", "place": "1.3 Å into the 4H-SiC from interface 1", "bonds_angstrom": {"C169": 1.638, "Si170": 1.903, "Si138": 1.908, "Si167": 1.927}, "iao_charge": -0.8, "C 1s shift, eV": {"HSE06": 0.64, "r²SCAN": 0.62, "PBEsol": 0.59}, "parts_of_PBEsol's_shift_eV": {"initial_state": 0.47, "final_state": 0.12}}, {"atom": "C169", "place": "0.9 Å into the 4H-SiC from interface 1", "bonds_angstrom": {"H183": 1.092, "C152": 1.638, "C153": 1.638, "C155": 1.641}, "iao_charge": -0.1, "C 1s shift, eV": {"HSE06": 2.77, "r²SCAN": 2.78, "PBEsol": 2.57}, "parts_of_PBEsol's_shift_eV": {"initial_state": 2.16, "final_state": 0.41}}, {"atom": "C155", "place": "1.3 Å into the 4H-SiC from interface 1", "bonds_angstrom": {"C169": 1.641, "Si173": 1.91, "Si140": 1.923, "Si172": 1.94}, "iao_charge": -0.79, "C 1s shift, eV": {"HSE06": 0.75, "r²SCAN": 0.73, "PBEsol": 0.7}, "parts_of_PBEsol's_shift_eV": {"initial_state": 0.6, "final_state": 0.1}}], "with_the_defect": [{"charge": "+1", "net_spin_moment_mu_B": 0, "Fermi levels at which our DFT code's HSE06 has it lowest of the charges that stayed at the defect, in eV over the valence edge of 4H-SiC where that layer comes nearest, in a gap of 3.13 eV": [0.0, 1.68], "place": "0.2 Å into the 4H-SiC from interface 1", "new_bonds_angstrom": {"O233–H281": 1.0}, "atoms_with_a_hole": [{"atom": "O233", "which": "bonded to the added H", "place": "0.9 Å into the amorphous SiO₂ from interface 1", "bonds_angstrom": {"H281": 1.002, "Si208": 1.755, "Si173": 1.785}, "bond_angles_degrees": [111, 121, 128], "iao_charge": -0.74, "O 1s shift, eV": {"HSE06": 2.31, "r²SCAN": 2.3, "PBEsol": 2.09}, "parts_of_PBEsol's_shift_eV": {"initial_state": 2.59, "final_state": -0.5}, "change_eV": {"HSE06": 3.19, "r²SCAN": 3.15, "PBEsol": 2.98}, "parts_of_PBEsol's_change_eV": {"initial_state": 2.82, "final_state": 0.16}}, {"atom": "C153", "which": "2.6 Å from the defect's centre", "place": "1.3 Å into the 4H-SiC from interface 1", "bonds_angstrom": {"C169": 1.636, "Si170": 1.899, "Si138": 1.914, "Si167": 1.929}, "iao_charge": -0.8, "C 1s shift, eV": {"HSE06": 1.06, "r²SCAN": 1.04, "PBEsol": 0.98}, "parts_of_PBEsol's_shift_eV": {"initial_state": 0.87, "final_state": 0.11}, "change_eV": {"HSE06": 0.43, "r²SCAN": 0.42, "PBEsol": 0.39}, "parts_of_PBEsol's_change_eV": {"initial_state": 0.4, "final_state": -0.01}}, {"atom": "C169", "which": "1.5 Å from the defect's centre", "place": "0.9 Å into the 4H-SiC from interface 1", "bonds_angstrom": {"H183": 1.092, "C152": 1.634, "C153": 1.636, "C155": 1.646}, "iao_charge": -0.09, "C 1s shift, eV": {"HSE06": 3.3, "r²SCAN": 3.3, "PBEsol": 3.07}, "parts_of_PBEsol's_shift_eV": {"initial_state": 2.66, "final_state": 0.41}, "change_eV": {"HSE06": 0.54, "r²SCAN": 0.53, "PBEsol": 0.49}, "parts_of_PBEsol's_change_eV": {"initial_state": 0.51, "final_state": -0.02}}, {"atom": "C155", "which": "1.1 Å from the defect's centre", "place": "1.3 Å into the 4H-SiC from interface 1", "bonds_angstrom": {"C169": 1.646, "Si173": 1.885, "Si140": 1.943, "Si172": 1.943}, "iao_charge": -0.79, "C 1s shift, eV": {"HSE06": 1.4, "r²SCAN": 1.37, "PBEsol": 1.3}, "parts_of_PBEsol's_shift_eV": {"initial_state": 1.23, "final_state": 0.07}, "change_eV": {"HSE06": 0.65, "r²SCAN": 0.64, "PBEsol": 0.6}, "parts_of_PBEsol's_change_eV": {"initial_state": 0.63, "final_state": -0.03}}], "near_atoms_angstrom": {"C155": [0.39, -0.2, -1.06], "H183": [-1.17, -0.62, 0.44], "C169": [-1.14, -0.63, -0.65], "Si173": [0.91, 1.56, -0.62], "H281": [0.75, 0.83, 1.71], "O233": [0.69, 1.65, 1.15], "Si172": [1.83, -1.35, -0.44], "C153": [-2.27, 0.46, -1.11], "O234": [2.02, -1.25, 1.2], "C152": [-1.51, -2.16, -1.08], "Si140": [0.55, -0.15, -3.0], "O280": [0.65, -0.19, 3.01], "Si192": [1.82, -1.34, 2.79], "Si208": [0.68, 3.09, 2.15], "Si138": [-2.39, 0.59, -3.01], "O267": [3.66, 1.16, 1.22], "Si167": [-4.05, 0.08, -0.47], "Si137": [-1.55, -2.32, -3.0], "Si190": [-0.41, 0.25, 4.2], "O255": [-0.63, 3.1, 3.07], "O222": [2.12, 2.81, 2.86]}, "PBEsol's initial-state changes of the near atoms' lines, with no hole, eV": {"C155 1s": 0.63, "C169 1s": 0.51, "Si173 2p": 1.06, "O233 1s": 2.82, "Si172 2p": 0.48, "C153 1s": 0.4, "O234 1s": 0.66, "C152 1s": 0.34, "Si140 2p": 0.42, "O280 1s": 1.35, "Si192 2p": 0.8, "Si208 2p": 1.27, "Si138 2p": 0.31, "O267 1s": 0.56, "Si167 2p": 0.29, "Si137 2p": 0.28, "Si190 2p": 0.83, "O255 1s": 0.93, "O222 1s": 0.96}}, {"charge": "0", "net_spin_moment_mu_B": 1, "hirshfeld_spins_in_dft's_HSE06": {"C169": 0.48}, "Fermi levels at which our DFT code's HSE06 has it lowest of the charges that stayed at the defect, in eV over the valence edge of 4H-SiC where that layer comes nearest, in a gap of 3.13 eV": [1.69, 2.26], "place": "1.0 Å into the 4H-SiC from interface 1", "new_bonds_angstrom": {"C153–H281": 1.11}, "broken_bonds_angstrom": {"C153–C169": 2.77}, "atoms_with_a_hole": [{"atom": "O233", "which": "3.1 Å from the defect's centre", "place": "0.9 Å into the amorphous SiO₂ from interface 1", "bonds_angstrom": {"Si208": 1.635, "Si173": 1.639}, "bond_angles_degrees": [131], "iao_charge": -0.91, "O 1s shift, eV": {"HSE06": -0.83, "r²SCAN": -0.81, "PBEsol": -0.84}, "parts_of_PBEsol's_shift_eV": {"initial_state": -0.2, "final_state": -0.64}, "change_eV": {"HSE06": 0.05, "r²SCAN": 0.05, "PBEsol": 0.04}, "parts_of_PBEsol's_change_eV": {"initial_state": 0.04, "final_state": 0.0}}, {"atom": "C153", "which": "bonded to the added H", "place": "1.4 Å into the 4H-SiC from interface 1", "bonds_angstrom": {"H281": 1.106, "Si170": 1.823, "Si167": 1.839, "Si138": 1.862}, "iao_charge": -1.05, "C 1s shift, eV": {"HSE06": -0.38, "r²SCAN": -0.34, "PBEsol": -0.39}, "parts_of_PBEsol's_shift_eV": {"initial_state": -0.71, "final_state": 0.32}, "change_eV": {"HSE06": -1.02, "r²SCAN": -0.96, "PBEsol": -0.98}, "parts_of_PBEsol's_change_eV": {"initial_state": -1.18, "final_state": 0.2}}, {"atom": "C169", "which": "0.7 Å from the defect's centre", "place": "0.7 Å into the 4H-SiC from interface 1", "bonds_angstrom": {"H183": 1.087, "C152": 1.531, "C155": 1.531}, "bond_angles_degrees": [115, 115, 129], "iao_charge": -0.22}, {"atom": "C155", "which": "1.2 Å from the defect's centre", "place": "1.3 Å into the 4H-SiC from interface 1", "bonds_angstrom": {"C169": 1.531, "Si172": 1.901, "Si173": 1.925, "Si140": 1.926}, "iao_charge": -0.79, "C 1s shift, eV": {"HSE06": 0.83, "r²SCAN": 0.83, "PBEsol": 0.79}, "parts_of_PBEsol's_shift_eV": {"initial_state": 0.61, "final_state": 0.18}, "change_eV": {"HSE06": 0.08, "r²SCAN": 0.1, "PBEsol": 0.09}, "parts_of_PBEsol's_change_eV": {"initial_state": 0.01, "final_state": 0.08}}], "near_atoms_angstrom": {"C169": [0.01, -0.65, 0.3], "C155": [1.17, 0.16, -0.3], "H281": [-1.19, 0.5, 0.0], "H183": [-0.13, -0.52, 1.37], "C152": [-0.74, -1.83, -0.32], "C153": [-1.93, 1.19, -0.42], "Si173": [1.52, 1.97, 0.22], "Si140": [1.21, 0.28, -2.22], "Si172": [2.58, -0.96, 0.33], "C124": [-0.49, -0.16, -2.86], "Si137": [-0.87, -1.88, -2.24], "Si138": [-1.8, 1.08, -2.28], "O233": [1.35, 2.11, 1.85], "Si170": [-1.41, 2.83, 0.18], "Si177": [0.42, -3.2, 0.29], "Si166": [-2.54, -2.28, 0.2], "C154": [2.13, -2.68, -0.3], "O234": [2.74, -0.89, 1.96], "Si167": [-3.53, 0.61, 0.27], "O241": [-1.47, 2.77, 1.81], "O225": [-3.46, 0.33, 1.91]}, "PBEsol's initial-state changes of the near atoms' lines, with no hole, eV": {"C169 1s": -0.8, "C155 1s": 0.01, "C152 1s": 0.0, "C153 1s": -1.18, "Si173 2p": 0.13, "Si140 2p": 0.07, "Si172 2p": -0.08, "C124 1s": 0.16, "Si137 2p": 0.07, "Si138 2p": -0.06, "O233 1s": 0.04, "Si170 2p": -0.27, "Si177 2p": -0.1, "Si166 2p": 0.1, "C154 1s": -0.04, "O234 1s": 0.0, "Si167 2p": -0.27, "O241 1s": -0.04, "O225 1s": 0.0}}, {"charge": "−1", "net_spin_moment_mu_B": 0, "Fermi levels at which our DFT code's HSE06 has it lowest of the charges that stayed at the defect, in eV over the valence edge of 4H-SiC where that layer comes nearest, in a gap of 3.13 eV": [2.27, 3.13], "place": "0.5 Å into the 4H-SiC from interface 1", "new_bonds_angstrom": {"C169–H281": 1.09}, "broken_bonds_angstrom": {"C153–C169": 2.82}, "atoms_with_a_hole": [{"atom": "O233", "which": "3.0 Å from the defect's centre", "place": "0.9 Å into the amorphous SiO₂ from interface 1", "bonds_angstrom": {"Si208": 1.629, "Si173": 1.646}, "bond_angles_degrees": [131], "iao_charge": -0.91, "O 1s shift, eV": {"HSE06": -1.3, "r²SCAN": -1.27, "PBEsol": -1.27}, "parts_of_PBEsol's_shift_eV": {"initial_state": -0.64, "final_state": -0.63}, "change_eV": {"HSE06": -0.43, "r²SCAN": -0.41, "PBEsol": -0.38}, "parts_of_PBEsol's_change_eV": {"initial_state": -0.4, "final_state": 0.02}}, {"atom": "C153", "which": "3.2 Å from the defect's centre", "place": "1.5 Å into the 4H-SiC from interface 1", "bonds_angstrom": {"Si170": 1.76, "Si138": 1.769, "Si167": 1.772}, "bond_angles_degrees": [113, 115, 118], "iao_charge": -1.26, "C 1s shift, eV": {"HSE06": -2.54, "r²SCAN": -2.49, "PBEsol": -2.29}, "parts_of_PBEsol's_shift_eV": {"initial_state": -2.28, "final_state": -0.01}, "change_eV": {"HSE06": -3.17, "r²SCAN": -3.1, "PBEsol": -2.89}, "parts_of_PBEsol's_change_eV": {"initial_state": -2.75, "final_state": -0.14}}, {"atom": "C169", "which": "bonded to the added H", "place": "0.6 Å into the 4H-SiC from interface 1", "bonds_angstrom": {"H183": 1.085, "H281": 1.095, "C152": 1.596, "C155": 1.599}, "iao_charge": -0.3, "C 1s shift, eV": {"HSE06": 0.91, "r²SCAN": 0.99, "PBEsol": 0.83}, "parts_of_PBEsol's_shift_eV": {"initial_state": 0.18, "final_state": 0.65}, "change_eV": {"HSE06": -1.86, "r²SCAN": -1.79, "PBEsol": -1.74}, "parts_of_PBEsol's_change_eV": {"initial_state": -1.97, "final_state": 0.23}}, {"atom": "C155", "which": "1.2 Å from the defect's centre", "place": "1.3 Å into the 4H-SiC from interface 1", "bonds_angstrom": {"C169": 1.599, "Si172": 1.876, "Si173": 1.908, "Si140": 1.919}, "iao_charge": -0.81, "C 1s shift, eV": {"HSE06": 0.06, "r²SCAN": 0.07, "PBEsol": 0.08}, "parts_of_PBEsol's_shift_eV": {"initial_state": -0.13, "final_state": 0.21}, "change_eV": {"HSE06": -0.69, "r²SCAN": -0.66, "PBEsol": -0.62}, "parts_of_PBEsol's_change_eV": {"initial_state": -0.73, "final_state": 0.11}}], "near_atoms_angstrom": {"C169": [-0.52, -0.14, -0.1], "H281": [-0.19, -0.47, 0.89], "C155": [0.71, 0.62, -0.78], "H183": [-1.29, 0.6, 0.07], "C152": [-1.23, -1.39, -0.8], "Si172": [2.11, -0.48, -0.18], "Si173": [1.03, 2.43, -0.28], "O234": [2.28, -0.43, 1.46], "Si177": [-0.08, -2.75, -0.22], "C154": [1.65, -2.21, -0.8], "Si140": [0.72, 0.74, -2.7], "O233": [0.87, 2.58, 1.35], "C153": [-2.47, 1.7, -0.98], "O246": [-0.04, -2.86, 1.42], "Si137": [-1.35, -1.41, -2.71], "O280": [0.81, 0.51, 3.37], "C124": [-0.97, 0.3, -3.37], "Si166": [-3.02, -1.82, -0.31], "Si192": [2.01, -0.51, 3.04], "C160": [3.79, 0.05, -0.78], "C127": [2.04, -0.47, -3.34]}, "PBEsol's initial-state changes of the near atoms' lines, with no hole, eV": {"C169 1s": -1.97, "C155 1s": -0.73, "C152 1s": -0.73, "Si172 2p": -0.62, "Si173 2p": -0.41, "O234 1s": -0.37, "Si177 2p": -0.63, "C154 1s": -0.42, "Si140 2p": -0.39, "O233 1s": -0.4, "C153 1s": -2.75, "O246 1s": -0.39, "Si137 2p": -0.39, "O280 1s": -0.28, "C124 1s": -0.46, "Si166 2p": -0.44, "Si192 2p": -0.31, "C160 1s": -0.53, "C127 1s": -0.37}}], "agreement_of_the_functionals_on_the_changes": {"margin": 0.1, "all methods": {"on_each_atom's_sign": {"agree": 9, "disagree": 0, "too_close_to_tell": 2}, "on_each_pair's_order": {"agree": 53, "disagree": 0, "too_close_to_tell": 2}}, "r²SCAN against HSE06": {"on_each_atom's_sign": {"agree": 9, "disagree": 0, "too_close_to_tell": 2}, "on_each_pair's_order": {"agree": 54, "disagree": 0, "too_close_to_tell": 1}, "mean_difference": 0.0182, "mean_absolute_difference_as_percent_of_the_mean_size": 2.8, "mean_absolute_difference_in_changes_between_atoms_as_percent_of_their_mean_size": 2.4}, "PBEsol against HSE06": {"on_each_atom's_sign": {"agree": 9, "disagree": 0, "too_close_to_tell": 2}, "on_each_pair's_order": {"agree": 53, "disagree": 0, "too_close_to_tell": 2}, "mean_difference": 0.0191, "mean_absolute_difference_as_percent_of_the_mean_size": 7.7, "mean_absolute_difference_in_changes_between_atoms_as_percent_of_their_mean_size": 7.6}}, "median minutes for one hole on 32 CPUs, with each functional starting from the last one's orbitals": {"PBEsol": 3.2, "r²SCAN": 3.7, "HSE06": 18.2}, "run_times": ["single points of the ground state in VASP, in PBEsol, then r²SCAN, then HSE06, 4 runs (280 to 281 atoms): 1,542 to 3,889 s each on 32 vCPUs (AMD EPYC).", "single points with a core hole in VASP, in PBEsol, then r²SCAN, then HSE06, 19 runs (280 to 281 atoms): 716 to 3,235 s each on 32 vCPUs (AMD EPYC, Intel Xeon).", "single points with a core hole in VASP, in PBEsol, then r²SCAN (281 atoms): 2,443 s on 32 vCPUs (AMD EPYC)."]}